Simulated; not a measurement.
{"formula": "La6UO12", "space_group": "R-3", "property": "large polarons", "method": {"name": "r²SCAN, by Fröhlich's model and Feynman's solution of it, from the band masses, the Born charges and the vibrations at Γ", "program": "dft", "known_error": "In our tests on six simple semiconductors and halides, the electrons' coupling lay within 20% of the value that follows from measurements in five (listed by Devreese, arXiv:cond-mat/0004497) and was half of it in CuCl (whose measured phonon we took from memory), and holes, edges of d or f bands and compounds of Pb, Bi or Po weren't tested."}, "notes": ["Spin–orbit coupling is left out. Where an edge is made of the levels of U, other than s levels, it can change that carrier's mass severalfold, and the other values change with the mass.", "Masses are in electron masses, at the polar phonons' energy from each band edge, and α is the Fröhlich coupling. The model leaves out short-range forces, which can trap a carrier whatever its α.", "Here k is in the reciprocal vectors of the cell that is given.", "The remaining notes are on the crystal's structure and ground state.", "Where empty 5f levels set the gap, that in r²SCAN can be far narrower than a hybrid functional's, and we haven't tested it against measurement.", "With spin–orbit coupling a gap in r²SCAN is usually too narrow, so it needn't be nearer the real one than the gap without."], "structure": {"cell": {"a": 10.479, "c": 9.994}, "sites": [["La", "18f", 0.0437, 0.2533, 0.6465], ["U", "3a", 0, 0, 0], ["O", "18f", 0.0351, 0.2255, 0.4025], ["O", "18f", 0.0404, 0.1892, 0.8934]], "relaxed_in": "r²SCAN", "starting_structure": "a calculated one from the Materials Project"}, "values": {"electron_frohlich_coupling": 14.8, "electron_polaron_binding_meV": null, "electron_polaron_mass_m_e": null, "hole_frohlich_coupling": null, "hole_polaron_binding_meV": null, "hole_polaron_mass_m_e": null, "mean_longitudinal_polar_phonon_meV": 63}, "ground_state": {"method": "r²SCAN", "program": "dft", "energy_above_hull_meV_per_atom": 0, "magnetic_order": "none"}, "notes_on_the_results": {"notes": ["ε∞ is 4.29 and ε₀ is 17.5, and 1/ε∞ − 1/ε₀, as a mean over directions, is 0.176. The longitudinal polar modes that screen most lie between 47 and 76 meV.", "Electrons, at the zone-boundary point k = (0, 1, 0.5): the conductivity mass is 150, and α uses ⟨√m⟩² = 31. Summed over the polar modes, α is 14.83, and with a mean phonon of 63 meV the length √(ħ/2mω) is 1.4 Å. The polaron is bound by 1640 meV, and its mass is 120000. The polaron's binding and mass count as no value, since so strongly coupled a carrier may well trap itself and hop, which a large polaron's model doesn't describe. Many carriers would lie further from the edge than the band was followed, so the conductivity mass and the polaron's mass are rough.", "Holes, at a point near k = (0.78, −0.49, 0.3): the conductivity mass is 6.1, and α uses ⟨√m⟩² = 9.4. Summed over the polar modes, α is 8.16, and with a mean phonon of 62 meV the length √(ħ/2mω) is 2.5 Å. The polaron is bound by 621 meV, and its mass is 360. With the band's anisotropy, the coupling adds to the polaron's mass, to first order, as α = 11.20 would in a round band. By direction and band, the masses run from about 2.0 to 34 or more, so one mass stands for them only roughly. The polaron's binding and mass are unsure, since so strongly coupled a carrier may well trap itself and hop, which a large polaron's model doesn't describe. None of these numbers for the holes counts as a value, since in some directions their band turns back short of the energy at which its mass is fitted, so that the fitted masses jump from one direction to the next.", "Each band within 0.12 eV of an edge is calculated out to 0.4 Å⁻¹ from it, and interpolated smoothly between the calculated directions. The conductivity mass is from the carriers' mean squared speed in those bands, by Boltzmann's weights. Their kT is set to two fifths of the phonons' energy, so that a parabolic band's current would be carried at that energy.", "For the coupling and the range of masses, a band is taken as a parabola in each direction, which understates α and the polaron's mass where it flattens further out. Where it doesn't reach the phonons' energy, the parabola is fitted where it comes nearest to that, and is rough. In the coupling, a split-off band counts by its Boltzmann factor at 300 K, or is left out if it's over 0.04 eV away and flat in some direction. A polaron's mass is the conductivity mass times the factor that Feynman's whole solution gives for the ellipsoid that best fits its band."]}, "run_times": {"this_property": ["r²SCAN DFPT Γ-point phonons, permittivity and Born charges with their ground state (19 atoms, 54 k-points, 96-point k-mesh for the field's response in a reduced basis): 6.6 min on 16 vCPUs (Intel Xeon 6975P-C).", "r²SCAN single point with band energies, 2 runs (19 atoms, 54 k-points): 16 s (bands at 77 k-points) and 35 s (bands at 392 k-points) on 16 vCPUs (AMD EPYC).", "Together these used 2.0 vCPU-hours."]}}